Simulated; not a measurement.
{"formula": "Hf3GeC2", "space_group": "P6_3/mmc", "property": "Bader charges", "method": {"name": "r²SCAN, with Bader's analysis of the density", "program": "our DFT code", "known_error": "In our tests on over 100 crystals, our DFT code's and VASP's mean charges of an element differed by 0.01 e in the median, and by about 0.3 e at most, in perchlorates, where our DFT code's match a calculation with all the electrons."}, "notes": ["Sites are numbered by element in the order of the structure's list, and are given only where an element's atoms differ by 0.05 e or more.", "A Bader charge is not an oxidation state: in a salt it's usually smaller, and in an alloy it also counts how the atoms share the space.", "Our own script averages the atoms' charges, and gives any maximum of the density on a bond between two like atoms of a non-metal or metalloid to those atoms.", "Electrons between the atoms, as in an electride, count as an atom's unless the density has a maximum there.", "The values leave out spin–orbit coupling."], "structure": {"cell": {"a": 3.307, "c": 18.679}, "sites": [["Hf", "2a", 0, 0, 0], ["Hf", "4f", "1/3", "2/3", 0.1366], ["Ge", "2b", 0, 0, 0.25], ["C", "4f", "1/3", "2/3", 0.5736]], "relaxed_in": "r²SCAN", "starting_structure": "a calculated one, made by putting other elements into a structure from the Materials Project or the Crystallography Open Database and relaxing it with the learned potential PET-OMat"}, "values": {"mean_charges_e": {"Hf": 1.84, "Ge": -1.18, "C": -2.17}, "charges_of_unlike_sites_e": {"Hf1": 1.98, "Hf2": 1.77}, "mean_basin_volumes_Å3": {"Hf": 12.4, "Ge": 23.4, "C": 14.0}}, "ground_state": {"method": "r²SCAN", "program": "our DFT code", "energy_above_hull_meV_per_atom": 0, "magnetic_order": "none"}, "run_times": {"this_property": ["Our DFT code, r²SCAN single point with Bader charges (12 atoms, 675 k-points): 35 s on 4 vCPUs (AMD EPYC)."]}}